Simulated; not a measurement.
{"formula": "RbBr", "space_group": "Fm-3m", "property": "sound speeds, the Debye temperature, and rough estimates of the thermal conductivity", "method": {"name": "Christoffel's equation for sound, starting from the crystal as relaxed in r²SCAN+rVV10", "program": "dft", "run_in": "r²SCAN+rVV10", "by_quantity": ["Debye temperature, longitudinal speed of sound, transverse speed of sound: r²SCAN+rVV10, from the elastic constants"], "in_general": "The elastic constants, from strained cells in the ground state's own method, give the speeds and the Debye temperature. Cahill's model gives the conductivity of a glass, and Slack's formula a rough one for the crystal, with no scattering calculated and the anharmonicity guessed from Poisson's ratio. In our test on 51 measured crystals, with r²SCAN's elastic constants, Slack's was typically off by a factor of 2.6, either way. The ground state's own program gives the stresses. Our own scripts fit the elastic constants to them, and apply the published formulas."}, "values": {"longitudinal_sound_speed_of_a_polycrystal_in_km/s": 2.74, "shear_sound_speed_of_a_polycrystal_in_km/s": 1.48, "Debye_mean_of_the_sound_speeds_in_km/s": 1.53, "highest_sound_speed_in_any_direction_in_km/s": 3.44, "lowest_sound_speed_in_any_direction_in_km/s": 1.03, "acoustic_impedance_of_a_polycrystal_in_MRayl": 9.4, "Debye_temperature_from_the_elastic_constants_in_K": 133, "least_lattice_thermal_conductivity_at_300_K_by_Cahill's_model_in_W/(m_K)": 0.27, "lattice_thermal_conductivity_at_300_K_by_Slack's_formula_in_W/(m_K)": 1.4}, "structure": {"cell": {"a": 6.847}, "sites": [["Rb", "4a", 0, 0, 0], ["Br", "4b", 0.5, 0.5, 0.5]], "relaxed_in": "r²SCAN+rVV10", "starting_structure": "a measured one from the Crystallography Open Database"}, "notes_on_the_results": {"notes": ["Sound, from the elastic constants by the DFT code's r²SCAN+rVV10: in a polycrystal 2.74 km/s lengthwise and 1.48 in shear, from a bulk modulus of 15.8 GPa, a shear modulus of 7.5 GPa and a density of 3.42 g/cm³. Its acoustic impedance is 9.4 MRayl.", "The three waves' speeds in km/s are 3.44, 1.03 and 1.03 along a. Over all directions they range from 1.03 to 3.44.", "Debye temperature: 133 K, from a mean speed of 1.53 km/s, which is over the single crystal's directions and weights the slowest waves most.", "Cahill's model gives 0.27 W/(m K) at 300 K for the conductivity that its lattice would have as a glass, which is roughly the least that it could have.", "Slack's formula gives 1.4 W/(m K) at 300 K, for 2 atoms in the primitive cell and a Grüneisen parameter of 1.75, which is only guessed from Poisson's ratio, 0.30. No scattering of phonons was calculated."]}, "run_times": {"this_calculation": ["r²SCAN+rVV10 relaxation in a fixed cell for the elastic constants, 2 runs (2 atoms, 6×6×6 k-mesh, 1 step): 5 to 11 s each on 4 vCPUs (Intel Xeon)."]}}